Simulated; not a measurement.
{"material": "amorphous SiO₂/largely crystalline HfO₂ with an oxide layer of 75% Sr and 25% V", "family": "dipole layers between amorphous silica and largely crystalline hafnia", "design": {"dopant": "V", "codopant": "Sr", "share": 75}, "added_cations_1e14_per_cm2": {"Sr": 5.44, "V": 1.81}, "method": "Learned potentials made this structure. NEP89 quenched the two films, and PET-MAD relaxed them, and then, with every mass set to 25 u, melted the middle of the stack at 5000 K, held it at 3200 K for 4.5 ps, cooled it to 1400 K in 9 ps and then to 100 K, and relaxed it. r²SCAN at 500 eV (PAW, Γ point, dipole correction) then relaxed it for up to 12 steps, towards 0.12 eV/Å. Atoms tagged 0 stayed where the potentials put them, and those tagged 2 moved as one body. The undoped stacks' and crystalline oxides' values were calculated beforehand in the DFT code, with the same PAW files. A threshold shift is the vacuum step of a blank, which is the same stack with a layer of HfO₂, less this stack's.", "check_against_measurements": "This method missed its check: for six elements, differences between mean shifts were 0.32 V off, where 0.25 was allowed and predicting no change gives 0.44. That supports a large change's direction, and not its size. The other quantities are unchecked. Measured with Sr alone, in other stacks: the most negative of five caps of unknown dose (Kirsch et al., Applied Physics Letters, 2008), whose shifts were 0.25 to 0.6 V in size (Sivasubramani et al., VLSI Symposium 2007). No measured shift was compared for V.", "limits": "There is no silicon channel, gate metal or fixed charge, and the layer was put at the interface by hand. The potentials have no explicit long-range electrostatics. PET-MAD's energies favour large dipoles more than r²SCAN's do, so it probably exaggerates differences between layers. The slab's free faces can set its gap. The melt's height is fixed by an assumed volume for each oxide, which the added thickness mostly repeats.", "note": "This is one small glass. Its step scatters from glass to glass by 0.6 to 1.2 V, depending on the layer, so only the mean of many is a prediction. A state's shares are as the DFT code divides it among the atoms, and another division would give other shares.", "zero_of_the_shifts": "The blank only adds HfO₂ to HfO₂, which should shift nothing, yet its vacuum step lies 0.26 ± 0.05 V from that of the stack with no layer, for an unknown cause. So the zero of these shifts is unsure by about that much, and those from the blank were mostly more negative than the measured ones.", "threshold_shift_of_all_cells_V": {"mean": -0.966, "standard_error": 0.083, "cells": 128, "mean_from_the_stack_with_no_layer": -0.702}, "r2SCAN": {"vacuum_step_hafnia_less_silica_eV": -0.265, "slab_gap_eV": 2.545, "highest_filled_state_shares": {"O": 0.95, "Si": 0.0, "Hf": 0.04, "Sr": 0.0, "V": 0.0}, "lowest_empty_state_shares": {"O": 0.28, "Si": 0.01, "Hf": 0.01, "Sr": 0.01, "V": 0.7}, "threshold_shift_V": -1.589, "largest_force_left_eV_per_angstrom": 0.105, "dopants": {"Sr": {"effective_coordination_number": 5.83, "oxygen_bond_angstrom": 2.584, "share_of_its_oxygens_on_Si": 0.44, "share_of_its_oxygens_on_Hf": 0.81}, "V": {"effective_coordination_number": 3.77, "oxygen_bond_angstrom": 1.704, "share_of_its_oxygens_on_Si": 0.14, "share_of_its_oxygens_on_Hf": 0.43}}, "Si_O_Si_bridges": 41, "oxygens_on_one_Si": 14, "O_O_bonds": 0}, "structure_from_the_learned_potentials": {"cell_angstrom": [10.5, 10.5, 29.0], "elements": "O O O O O O O O O O Si O O Si O Si O Si Si Si O O Si O Si Si O O O O O O O O O Si Si Si Si O O O O Si Si Si Si O O O O O O Si O Si Si Si O Si Si O O O Si O O O O O O O Hf O O Hf O O O Hf Hf O Hf O Hf Hf Hf Hf O Hf O O Hf O O O Hf Hf Hf O O O O O O O O O O O O Hf Hf O Hf Hf O O O Hf O O Hf O O O O O Hf O O O O O O Hf O O Hf O O O O Hf O Sr Sr V O Sr O O Sr Sr O O V O O O Sr O O", "tags": "0000001010011001100101110011100000010111111100110101001010111010101111111112112222111122112121221122222111122212112212111111212121221221221122221111111111111111111", "positions_angstrom": [[5.554, 1.892, 6.022], [6.562, 4.452, 5.514], [10.26, 9.547, 7.459], [0.335, 1.472, 8.578], [4.855, 10.169, 7.386], [3.696, 0.195, 5.046], [9.065, 4.547, 11.386], [0.95, 10.071, 5.133], [1.546, 8.767, 12.207], [6.982, 8.707, 7.487], [5.445, 3.518, 6.316], [8.264, 4.157, 16.65], [5.049, 1.196, 10.812], [2.313, 3.588, 5.95], [0.058, 5.784, 7.725], [3.501, 7.092, 9.207], [2.751, 5.198, 12.449], [0.138, 5.9, 6.11], [1.889, 1.726, 8.182], [9.014, 1.131, 14.126], [4.656, 7.613, 8.292], [2.345, 6.556, 8.242], [2.41, 3.14, 17.032], [8.229, 3.691, 8.953], [2.177, 0.62, 5.506], [10.296, 10.442, 8.788], [8.272, 4.908, 14.083], [6.755, 1.583, 18.057], [7.82, 2.253, 11.118], [8.821, 9.131, 5.429], [3.919, 3.954, 5.858], [5.776, 3.847, 7.906], [0.394, 7.495, 5.761], [2.238, 0.575, 7.114], [6.264, 9.827, 5.246], [5.609, 10.209, 11.136], [7.304, 8.705, 5.874], [3.572, 1.827, 10.743], [1.012, 6.01, 9.006], [0.161, 4.57, 13.45], [8.984, 0.174, 9.799], [6.666, 4.82, 10.329], [2.948, 8.277, 10.149], [2.906, 4.819, 10.92], [7.601, 5.665, 5.956], [6.919, 4.729, 8.71], [8.39, 0.727, 11.236], [4.586, 9.454, 12.099], [7.612, 5.646, 7.579], [3.952, 5.922, 10.241], [9.173, 5.46, 5.51], [9.39, 0.738, 12.544], [2.057, 3.175, 7.497], [10.387, 9.056, 5.917], [0.84, 9.746, 9.81], [5.102, 0.3, 5.902], [7.78, 6.581, 14.133], [5.566, 8.991, 8.252], [1.54, 4.79, 9.974], [1.396, 8.487, 10.616], [7.98, 3.729, 10.537], [7.103, 7.134, 5.419], [9.324, 10.446, 15.183], [1.957, 2.213, 5.084], [9.357, 5.195, 12.81], [1.336, 4.87, 5.6], [5.8, 9.375, 9.766], [8.947, 6.807, 12.873], [3.691, 3.416, 10.853], [0.551, 7.166, 10.093], [2.944, 1.474, 9.328], [7.125, 10.324, 11.693], [6.449, 0.74, 19.751], [8.683, 4.62, 19.533], [1.316, 1.821, 20.385], [1.337, 7.281, 22.422], [5.486, 2.731, 15.648], [1.369, 0.383, 18.33], [8.337, 5.915, 23.898], [10.087, 4.616, 23.526], [4.84, 2.032, 22.425], [4.84, 5.912, 23.894], [10.208, 6.02, 19.849], [0.39, 5.993, 15.633], [2.824, 10.192, 13.129], [9.862, 4.254, 15.488], [6.585, 9.864, 23.524], [6.59, 4.619, 23.525], [3.012, 2.562, 18.411], [6.866, 5.832, 19.782], [6.586, 8.392, 22.132], [1.27, 4.97, 19.118], [1.336, 2.03, 22.426], [10.436, 7.03, 18.092], [1.336, 8.721, 23.947], [8.335, 0.663, 23.901], [8.013, 3.094, 18.313], [1.245, 8.717, 18.64], [10.085, 9.866, 23.525], [3.088, 3.141, 22.14], [10.087, 3.142, 22.138], [8.334, 8.721, 23.944], [4.841, 3.472, 23.951], [4.395, 1.147, 13.82], [1.136, 7.457, 20.342], [3.152, 9.392, 19.497], [5.947, 10.354, 15.607], [4.834, 0.662, 23.897], [10.087, 8.392, 22.135], [3.087, 8.393, 22.135], [3.695, 9.957, 17.02], [8.337, 7.28, 22.419], [2.937, 0.902, 19.636], [9.634, 1.721, 17.812], [4.836, 7.28, 22.42], [3.088, 4.616, 23.527], [8.293, 1.733, 20.203], [1.338, 5.911, 23.895], [0.64, 9.167, 16.666], [0.6, 0.614, 16.254], [2.561, 1.295, 11.89], [5.037, 7.808, 16.53], [1.49, 5.838, 17.293], [4.768, 1.697, 20.27], [8.338, 3.473, 23.951], [6.488, 6.883, 18.182], [10.084, 5.863, 21.939], [3.56, 8.78, 14.454], [8.337, 2.029, 22.426], [8.409, 7.098, 20.289], [1.336, 3.47, 23.954], [3.08, 0.614, 21.94], [1.427, 0.134, 14.402], [3.087, 5.865, 21.94], [10.083, 0.614, 21.941], [4.642, 8.087, 18.645], [4.837, 8.72, 23.948], [6.584, 0.614, 21.94], [10.147, 0.916, 19.592], [6.212, 4.198, 18.808], [1.334, 0.661, 23.899], [6.589, 5.864, 21.937], [6.59, 3.143, 22.137], [3.086, 9.867, 23.525], [9.887, 9.533, 19.277], [3.534, 4.555, 19.86], [4.332, 7.074, 12.667], [4.54, 9.252, 15.831], [4.904, 6.821, 20.202], [2.067, 3.018, 13.646], [6.055, 9.471, 19.048], [8.312, 7.387, 15.379], [0.052, 8.259, 14.462], [5.798, 5.16, 16.439], [10.034, 2.289, 14.746], [2.743, 7.294, 17.929], [5.798, 1.405, 14.762], [6.223, 6.527, 13.894], [0.848, 3.773, 16.854], [2.266, 1.971, 15.94], [8.282, 8.475, 17.573], [3.202, 4.578, 16.797], [7.448, 1.617, 14.076]]}, "structure_after_r2SCAN": {"cell_angstrom": [10.5, 10.5, 29.0], "elements": "O O O O O O O O O O Si O O Si O Si O Si Si Si O O Si O Si Si O O O O O O O O O Si Si Si Si O O O O Si Si Si Si O O O O O O Si O Si Si Si O Si Si O O O Si O O O O O O O Hf O O Hf O O O Hf Hf O Hf O Hf Hf Hf Hf O Hf O O Hf O O O Hf Hf Hf O O O O O O O O O O O O Hf Hf O Hf Hf O O O Hf O O Hf O O O O O Hf O O O O O O Hf O O Hf O O O O Hf O Sr Sr V O Sr O O Sr Sr O O V O O O Sr O O", "tags": "0000001010011001100101110011100000010111111100110101001010111010101111111112112222111122112121221122222111122212112212111111212121221221221122221111111111111111111", "positions_angstrom": [[5.554, 1.892, 6.022], [6.562, 4.452, 5.514], [10.26, 9.547, 7.459], [0.335, 1.472, 8.578], [4.855, 10.169, 7.386], [3.696, 0.195, 5.046], [9.073, 4.536, 11.407], [0.95, 10.071, 5.133], [1.549, 8.752, 12.202], [6.982, 8.707, 7.487], [5.445, 3.518, 6.316], [8.297, 4.144, 16.691], [5.05, 1.174, 10.808], [2.313, 3.588, 5.95], [0.058, 5.784, 7.725], [3.499, 7.085, 9.204], [2.768, 5.164, 12.452], [0.138, 5.9, 6.11], [1.889, 1.726, 8.182], [9.034, 1.104, 14.146], [4.656, 7.613, 8.292], [2.351, 6.535, 8.234], [2.427, 3.132, 17.077], [8.232, 3.695, 8.955], [2.177, 0.62, 5.506], [10.296, 10.442, 8.788], [8.292, 4.881, 14.112], [6.77, 1.589, 18.111], [7.82, 2.256, 11.114], [8.821, 9.131, 5.429], [3.919, 3.954, 5.858], [5.776, 3.847, 7.906], [0.394, 7.495, 5.761], [2.238, 0.575, 7.114], [6.264, 9.827, 5.246], [5.621, 10.191, 11.14], [7.304, 8.705, 5.874], [3.573, 1.804, 10.752], [1.019, 5.999, 9.007], [0.182, 4.526, 13.473], [8.986, 0.182, 9.801], [6.677, 4.83, 10.327], [2.94, 8.28, 10.123], [2.911, 4.798, 10.919], [7.601, 5.665, 5.956], [6.919, 4.729, 8.71], [8.397, 0.73, 11.244], [4.607, 9.413, 12.092], [7.612, 5.646, 7.579], [3.943, 5.911, 10.233], [9.173, 5.46, 5.51], [9.396, 0.739, 12.552], [2.057, 3.175, 7.497], [10.387, 9.056, 5.917], [0.839, 9.74, 9.804], [5.102, 0.3, 5.902], [7.804, 6.553, 14.155], [5.566, 8.991, 8.252], [1.545, 4.775, 9.971], [1.394, 8.482, 10.613], [7.988, 3.736, 10.544], [7.103, 7.134, 5.419], [9.356, 10.415, 15.192], [1.957, 2.213, 5.084], [9.38, 5.163, 12.845], [1.336, 4.87, 5.6], [5.825, 9.377, 9.758], [8.969, 6.774, 12.892], [3.698, 3.398, 10.841], [0.557, 7.158, 10.084], [2.92, 1.458, 9.342], [7.136, 10.316, 11.697], [6.471, 0.734, 19.796], [8.706, 4.623, 19.582], [1.337, 1.819, 20.425], [1.359, 7.29, 22.466], [5.516, 2.682, 15.686], [1.392, 0.373, 18.379], [8.359, 5.924, 23.942], [10.11, 4.625, 23.571], [4.862, 2.041, 22.469], [4.862, 5.922, 23.938], [10.219, 6.025, 19.898], [0.402, 5.973, 15.659], [2.839, 10.152, 13.161], [9.889, 4.223, 15.529], [6.608, 9.874, 23.568], [6.612, 4.628, 23.569], [3.024, 2.567, 18.459], [6.888, 5.84, 19.83], [6.608, 8.401, 22.176], [1.271, 4.966, 19.155], [1.358, 2.039, 22.47], [10.451, 7.02, 18.127], [1.358, 8.73, 23.991], [8.357, 0.672, 23.946], [8.038, 3.092, 18.368], [1.274, 8.709, 18.692], [10.107, 9.876, 23.569], [3.11, 3.151, 22.185], [10.11, 3.151, 22.183], [8.356, 8.731, 23.988], [4.863, 3.481, 23.996], [4.413, 1.083, 13.871], [1.155, 7.463, 20.377], [3.181, 9.395, 19.515], [5.975, 10.282, 15.641], [4.856, 0.672, 23.941], [10.11, 8.401, 22.179], [3.109, 8.402, 22.179], [3.677, 9.9, 16.991], [8.359, 7.289, 22.464], [2.963, 0.904, 19.694], [9.658, 1.697, 17.841], [4.858, 7.29, 22.464], [3.11, 4.625, 23.571], [8.318, 1.742, 20.238], [1.36, 5.92, 23.939], [0.65, 9.155, 16.706], [0.61, 0.603, 16.32], [2.594, 1.268, 11.919], [5.034, 7.755, 16.554], [1.495, 5.832, 17.336], [4.795, 1.689, 20.306], [8.36, 3.482, 23.996], [6.507, 6.878, 18.217], [10.107, 5.872, 21.984], [3.576, 8.698, 14.441], [8.36, 2.039, 22.471], [8.425, 7.109, 20.316], [1.359, 3.479, 23.999], [3.102, 0.623, 21.984], [1.474, 0.116, 14.438], [3.109, 5.874, 21.985], [10.105, 0.623, 21.986], [4.66, 8.077, 18.674], [4.859, 8.73, 23.992], [6.606, 0.624, 21.985], [10.171, 0.912, 19.647], [6.244, 4.208, 18.841], [1.356, 0.671, 23.943], [6.611, 5.873, 21.981], [6.612, 3.152, 22.182], [3.108, 9.877, 23.569], [9.919, 9.532, 19.326], [3.546, 4.564, 19.913], [4.367, 7.031, 12.685], [4.551, 9.189, 15.83], [4.931, 6.834, 20.238], [2.086, 2.97, 13.694], [6.058, 9.482, 19.061], [8.326, 7.372, 15.396], [0.063, 8.247, 14.513], [5.835, 5.139, 16.483], [10.046, 2.264, 14.762], [2.763, 7.27, 17.966], [5.819, 1.344, 14.818], [6.246, 6.488, 13.918], [0.86, 3.756, 16.896], [2.275, 1.954, 15.995], [8.32, 8.454, 17.626], [3.217, 4.562, 16.809], [7.459, 1.561, 14.108]]}, "run_times": ["melt and quench of 2 cells with the learned potential PET-MAD, 64 runs (163 atoms): 2,560 to 5,248 s each on 4 vCPUs (AMD EPYC, Intel Xeon).", "r²SCAN relaxation, 128 runs (163 atoms): 107 to 1,574 s each on 16 vCPUs (AMD EPYC, Intel Xeon).", "HSE06 single point, 4 runs (163 atoms): 439 to 1,027 s each on 16 vCPUs (AMD EPYC, Intel Xeon)."]}